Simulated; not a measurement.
{"capacitor": "A film of polar (Pca2₁) Hf₀.₅Zr₀.₅O₂ (001), 8 cation planes thick, at the polar bulk's lattice, between Pd(110) electrodes", "model": "It's a periodic stack at 0 K, which starts as one domain with abrupt, coherent interfaces, though the search may move their outermost anions. One slab of the electrode joins the film's top to the next image's bottom, which shorts the capacitor. The cell's area is 79.2 Å², each plane has 6 of the film's cations, and the electrodes are strained onto it. The alloy is one ordered arrangement, with the same composition in every layer, so its gap can differ from a random alloy's. Unless a change is named, the film starts stoichiometric, with each face ending in half of a plane of O, one for each outermost cation. Polarisation is counted from the cubic fluorite's, with every O kept between its two planes of cations.", "method": "Plane-wave PAW DFT in VASP 6.6.1 at 520 eV, with 2 irreducible k-points, Gaussian smearing of 0.15 eV and no spin. For each face the learned potential PET-MAD proposed structures, from a basin-hopping search of the registry and the outermost atoms' places, at one orientation of the electrode. Where it found several low ones, they were ranked by three DFT steps each, in a film of 6 cation planes whose middle was held as in the bulk. The whole stack's atoms and its third cell vector were then relaxed in r²SCAN+rVV10, with PET-MAD proposing the steps. Every other method is a single point on that structure. A barrier is the distance from the Fermi level to the film's band edge, extrapolated to its outermost cations along the straight line of the electrostatic potential at its middle's atoms, whose slope is the field. In a polar (001) fluorite that line is fitted with a tail from each face, which falls to 31% a plane, so its field is the one that the middle would have without the faces' distortions. r²SCAN+rVV10's edges are those of a crystal that repeats the film's middle, on a Γ-centred mesh and without spin–orbit coupling. Each other method's edges are those, moved by its difference from r²SCAN+rVV10 in the bulk. r²SCAN+rVV10, PBEsol, LDA and RPBE, whose gaps are too small, are each self-consistent in the whole stack, as is TASK, whose gap is wider. The values with HSE06's edges keep r²SCAN+rVV10's potential and Fermi level in the stack. The polarisation is the Berry phase of the crystal that repeats the middle, and the displacement field adds the electrons' response to the film's field, by PBEsol's optical permittivity. A layer's offset is null where it lacks a fifth or more of the bulk's anions. A contact is a pair within 1.2 times the sum of its covalent radii, and isn't a bond where anions lie between two metals.", "known_errors": "These ideal interfaces miss our marks against measured ones, which are rough, oxidised and full of defects. Our 52 barriers with HSE06's edges are a mean of 0.6 eV (28%) off, counting three that we couldn't calculate as wholly wrong, and their changes between electrodes 0.47 eV (94%), with 71% of signs right. In GaN the Fermi level always came out too near the valence band, by up to 1.2 eV. In our own tests, HSE06 in the whole stack differed from its edges alone by a mean of 0.15 eV, and by up to 0.7 (25%). An electrode twice as thick moved two stacks' barriers by up to 0.07 eV (3%), and Quantum ESPRESSO matched VASP's PBEsol barriers to a mean of 0.01 eV (under 1%). The barriers' changes on switching also miss our mark. Eight are a mean of 0.7 eV (130%) from measured ones, which is worse than guessing no change. SrRuO₃'s screening length on BaTiO₃ is 2.1 and 3.4 times two measured ones. An electrode twice as thick moved two stacks' changes by 0.05 eV (14 and 10%). Faces of nearly the same energy can have very different barriers, and the search can miss a lower one. Between HfO₂, Hf₀.₅Zr₀.₅O₂ and ZrO₂ on one electrode, beyond the usual shift between those films, 30% of the barriers differed by over 0.25 eV (14% of their mean), and the worst by 2.5 eV, which can reverse the change on switching. So such a difference may come from the face that was found, and not from the film or electrode.", "numerical_checks": "The relaxation took 5 DFT points, and left a largest force of 0.024 eV/Å. With the faces' tails fitted, r²SCAN+rVV10's voltage across the film, as the top's barrier less the bottom's, is 0.48 V, where a plain line gives 0.16. A single point with spin ended with moments of up to 0.32 µB, on Pd, and an energy 0.092 eV a cell lower. A finer k-mesh moves PBEsol's barriers by up to 0.008 eV (0.2% of its gap), and the voltage across the film from 0.489 to 0.493 V (by 1%). Spin moves r²SCAN+rVV10's barriers by up to 0.011 eV (0.2% of its gap), and the voltage across the film from 0.478 to 0.477 V (by 0%).", "doubts": ["Some of these results are doubtful; see the notes after them."], "the_film's_bulk": {"lattice": "stress-free", "atoms_in_its_cell": 12, "that_cell's_r²SCAN+rVV10_edges_A": [5.245, 5.035, 5.057], "angles_deg": [90.0, 90.0, 90.0], "gaps_eV": {"r²SCAN+rVV10": 4.59, "PBEsol": 4.03, "LDA": 3.97, "RPBE": 4.14, "TASK": 5.33, "HSE06": 5.75}, "the_polar_phase's_r²SCAN+rVV10_polarisation_across_the_film_uC_per_cm2": 54.7, "its_PBEsol_optical_permittivity": 5.22}, "the_electrodes": {"crystal": "fcc Pd", "face": "Pd(110)", "r²SCAN+rVV10_bulk_a_b_c_A": [3.899, 3.899, 3.899], "principal_strains_to_fit_the_film_percent": [-3.1, -4.9], "atomic_planes": 7, "atoms_in_its_first_plane": {"Pd": 8}}, "on_switching": {"about": "The downward state is the upward one inverted. Each polarity has its own lowest interfaces, so these include any change in their bonding or registry, which a real electrode may not follow. The effective screening length is ε₀ times the barrier's change over the displacement field's, and is negative where that bonding outweighs the imperfect screening.", "either_electrode": {"electron_barrier_with_the_polarisation_pointing_away_less_towards_it_eV": {"r²SCAN+rVV10": -0.48, "PBEsol": -0.49, "LDA": -0.48, "RPBE": -0.48, "TASK": -0.5, "the_methods_agree_in_sign": "yes", "PBEsol_on_a_finer_k-mesh": -0.49, "r²SCAN+rVV10_with_spin": -0.48}, "r²SCAN+rVV10_effective_screening_length_A": -0.035}}, "polarised_upwards": {"outcome": "It stays polar, with 108% of the bulk's polarisation across its middle.", "between_the_outermost_cation_planes_A": 17.49, "barriers_at_the_bottom_and_top_eV": {"HSE06's edges on r²SCAN+rVV10's line-up": {"for_electrons": [2.96, 3.44], "for_holes": [2.8, 2.32]}, "r²SCAN+rVV10": {"for_electrons": [2.54, 3.02], "for_holes": [2.06, 1.59]}, "PBEsol": {"for_electrons": [2.22, 2.71], "for_holes": [1.82, 1.33]}, "LDA": {"for_electrons": [2.18, 2.65], "for_holes": [1.81, 1.33]}, "RPBE": {"for_electrons": [2.28, 2.76], "for_holes": [1.87, 1.39]}, "TASK": {"for_electrons": [2.98, 3.47], "for_holes": [2.36, 1.86]}, "PBEsol_on_a_finer_k-mesh": {"for_electrons": [2.21, 2.7], "for_holes": [1.83, 1.33]}, "r²SCAN+rVV10_with_spin": {"for_electrons": [2.53, 3.01], "for_holes": [2.07, 1.6]}}, "upward_field_in_the_film_MV_per_cm": {"r²SCAN+rVV10": 2.7, "PBEsol": 2.8, "LDA": 2.7, "RPBE": 2.8, "TASK": 2.8}, "r²SCAN+rVV10_in_the_middle": {"upward_polarisation_of_its_structure_at_no_field_uC_per_cm2": 59.3, "upward_displacement_field_uC_per_cm2": 60.6, "strain_across_the_film_percent": -0.3}, "r²SCAN+rVV10_cation_planes_from_the_bottom": {"height_A": [0.0, 2.5, 5.04, 7.56, 10.09, 12.6, 15.11, 17.49], "cations'_offset_above_their_layer's_anions_A": [null, 0.31, 0.31, 0.31, 0.32, 0.32, 0.35, null], "that_offset_in_the_bulk_A": [0.29, 0.29, 0.29, 0.29, 0.29, 0.29, 0.29, 0.29], "states_at_the_Fermi_level_per_eV_and_cation": [0.031, 0.0023, 0.00015, 1.3e-05, 2.8e-05, 0.00037, 0.0037, 0.044], "cations'_mean_Bader_charge_e": [2.61, 2.67, 2.67, 2.67, 2.67, 2.67, 2.67, 2.49]}, "r²SCAN+rVV10_interfaces": {"bottom": {"outermost_cations_to_the_electrode's_first_plane_A": 2.99, "that_plane's_buckling_A": 0.69, "outermost_non-metals'_heights_beyond_those_cations_A": {"O": [1.13, 1.15, 1.18, 1.19, 1.34, 1.34]}, "contacts_from_the_film_to_the_electrode": [{"pair": "O–Pd", "per_nm2": 10.1, "shortest_and_mean_A": [1.98, 2.07]}, {"pair": "Zr–Pd", "per_nm2": 7.6, "shortest_and_mean_A": [2.91, 3.3]}, {"pair": "Hf–Pd", "per_nm2": 10.1, "shortest_and_mean_A": [3.43, 3.59]}], "Bader_charge_of_the_electrode's_nearer_half_e_per_nm2": 1.43, "outermost_non-metals'_mean_Bader_charges_e": {"O": -1.14}, "search": "PET-MAD relaxed 192 structures, and DFT tried 4. In J/m² over the chosen one they had 0.00, 0.10, 0.11, 0.15 in r²SCAN+rVV10, roughly, and 0.00, 0.05, 0.07, 0.08 on PET-MAD."}, "top": {"outermost_cations_to_the_electrode's_first_plane_A": 2.28, "that_plane's_buckling_A": 0.73, "outermost_non-metals'_heights_beyond_those_cations_A": {"O": [-0.02, 0.15, 0.2, 0.27, 0.52, 0.64]}, "contacts_from_the_film_to_the_electrode": [{"pair": "O–Pd", "per_nm2": 6.3, "shortest_and_mean_A": [2.15, 2.2]}, {"pair": "Zr–Pd", "per_nm2": 15.1, "shortest_and_mean_A": [2.55, 3.25]}, {"pair": "Hf–Pd", "per_nm2": 11.4, "shortest_and_mean_A": [2.6, 3.0]}], "Bader_charge_of_the_electrode's_nearer_half_e_per_nm2": -2.12, "outermost_non-metals'_mean_Bader_charges_e": {"O": -1.23}, "search": "PET-MAD relaxed 192 structures, and DFT tried 4. In J/m² over the chosen one they had 0.00, 0.03, 0.25, 0.32 in r²SCAN+rVV10, roughly, and 0.00, 0.01, 0.12, 0.13 on PET-MAD."}}, "r²SCAN+rVV10_structure": {"formula": "O96Hf24Zr24Pd56", "cell_A": [[5.245, 0.0, 0.0], [0.005, 15.105, 0.0], [-1.715, -3.816, 31.606]], "only_these_atoms_are_printed": "those from 0.7 Å inside the outermost cations' planes to 3.7 Å outside", "atoms_x_y_z_A": "Pd 1.13 4.96 -3.23; Pd 3.75 4.97 -3.22; Pd 3.79 9.18 -3.17; Pd 1.16 9.18 -3.17; Pd 3.79 13.31 -3.04; Pd 1.16 13.31 -3.00; Pd 1.14 2.17 -2.55; Pd 3.79 2.16 -2.54; O 1.10 3.94 -1.34; O 3.73 3.92 -1.34; O 3.84 8.84 -1.19; O 1.22 9.15 -1.18; O 1.18 14.06 -1.15; O 3.82 13.85 -1.13; Hf 5.09 4.98 -0.06; Zr 2.46 2.80 -0.03; Zr 2.47 7.90 -0.03; Hf 5.09 15.04 0.01; Hf 5.09 10.00 0.05; Zr 2.46 12.91 0.05; O 3.34 6.08 0.52; O 0.70 6.75 0.55; O 3.33 11.10 0.60; O 0.71 1.73 0.62; O 3.34 1.05 0.62; O 0.69 11.79 0.65; Zr 2.78 5.27 17.39; Hf 0.19 7.66 17.41; Hf 0.19 12.65 17.42; O 4.75 10.80 17.47; Hf 0.16 2.65 17.52; Zr 2.86 10.16 17.52; O 2.13 12.03 17.65; O 4.74 5.80 17.69; Zr 2.81 0.08 17.70; O 2.13 7.14 17.76; O 1.98 1.87 18.01; O 4.60 0.92 18.13; Pd 4.64 4.48 19.46; Pd 2.03 8.53 19.50; Pd 2.06 12.99 19.59; Pd 1.98 4.47 19.67; Pd 4.63 8.65 19.69; Pd 4.65 12.86 19.88; Pd 1.97 1.82 20.16; Pd 4.59 1.83 20.19; Pd 3.32 10.67 20.85; Pd 0.68 6.50 20.86; Pd 0.72 10.66 20.87; Pd 3.32 6.50 20.88"}}, "notes_on_the_results": {"doubts": ["In this stack, the bottom electrode's planes 1, 2, 3 and 4, counted from the film, rearranged, with atoms up to 0.5 Å (rms) from its crystal's sites.", "In this stack, the top electrode's planes 1, 2, 3 and 4, counted from the film, rearranged, with atoms up to 0.5 Å (rms) from its crystal's sites."]}, "run_times": ["r²SCAN+rVV10 relaxation of the film's bulk crystal in VASP (12 atoms): 974 s on 32 vCPUs (AMD EPYC).", "r²SCAN+rVV10, PBEsol, LDA, RPBE, TASK band edges of the film's bulk crystal in VASP (12 atoms): 110 s on 32 vCPUs (AMD EPYC).", "HSE06 band edges of the film's bulk crystal in VASP (12 atoms): 2,856 s on 32 vCPUs (AMD EPYC).", "r²SCAN+rVV10 Berry phases and PBEsol optical permittivity of the film's bulk crystal in VASP (12 atoms): 1,084 s on 32 vCPUs (AMD EPYC).", "r²SCAN+rVV10 relaxation of an electrode's bulk crystal in VASP (4 atoms): 240 s on 16 vCPUs (AMD EPYC).", "search for an interface's structure with the learned potential PET-MAD, 2 runs (128 atoms): 797 to 863 s each on 32 vCPUs (AMD EPYC, Intel Xeon).", "first relaxation of a capacitor with the learned potential PET-MAD, 8 runs (164 to 200 atoms): 34 to 61 s each on 8 vCPUs (AMD EPYC, Intel Xeon).", "r²SCAN+rVV10 relaxation of a capacitor in VASP, with steps from PET-MAD, 8 runs (164 to 200 atoms): 2,145 to 5,304 s each on 32 vCPUs (AMD EPYC, Intel Xeon).", "r²SCAN+rVV10 single point of a capacitor in VASP, with Bader charges by critic2 (200 atoms): 2,290 s on 32 vCPUs (AMD EPYC).", "PBEsol, LDA, RPBE single points of a capacitor in VASP (200 atoms): 1,443 s on 32 vCPUs (AMD EPYC).", "PBEsol single point of a capacitor in VASP (200 atoms): 1,781 s on 32 vCPUs (Intel Xeon).", "r²SCAN+rVV10 single point of a capacitor with spin in VASP (200 atoms): 3,499 s on 32 vCPUs (Intel Xeon).", "TASK single point of a capacitor in VASP (200 atoms): 1,651 s on 32 vCPUs (Intel Xeon).", "r²SCAN+rVV10 band edges and Berry phase of a crystal that repeats the film's middle in VASP (12 atoms): 117 s on 32 vCPUs (Intel Xeon)."]}